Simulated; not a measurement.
{"formula": "La2Pd2Al", "space_group": "Immm", "property": "plasma frequency and Fermi velocity", "method": {"name": "r²SCAN", "program": "The DFT code and BoltzTraP2 26.3.1", "known_error": "In our tests on 28 metals, its plasma frequencies missed the measured ones by 13% in the median and were mostly too high, most of all in the magnets Fe and FeSn, at 1.7 and 2.6 times the measured."}, "notes": ["BoltzTraP2 interpolated the bands from 283 irreducible k-points. The sums over the Fermi surface are at 300 K, without spin–orbit coupling. The plasma frequency is Drude's, unscreened. All electrons are taken to have one mean free path λ, which isn't calculated. Correlations that make electrons heavier are left out."], "caution": "The crystal's structure or ground state is in some doubt; see the notes after the results.", "structure": {"cell": {"a": 4.507, "b": 5.803, "c": 8.896}, "sites": [["La", "4i", 0, 0, 0.2985], ["Pd", "4g", 0, 0.2553, 0], ["Al", "2b", 0, 0.5, 0.5]], "relaxed_in": "r²SCAN", "starting_structure": "a calculated one from the Alexandria database"}, "values": {"plasma_frequency_eV": 3.79, "rms_fermi_velocity_1e5_m_per_s": 4.27, "resistivity_times_mean_free_path_1e-16_ohm_m2": 15.4, "lowest_plasma_frequency_eV": 3.65, "highest_plasma_frequency_eV": 3.85, "resistivity_times_mean_free_path_along_best_axis_1e-16_ohm_m2": 14.2, "resistivity_times_mean_free_path_along_worst_axis_1e-16_ohm_m2": 16.2}, "ground_state": {"method": "r²SCAN", "program": "dft", "energy_above_hull_meV_per_atom": 21, "magnetic_order": "none"}, "notes_on_the_results": {"notes": ["The plasma frequency is 3.85 eV along a, 3.85 along b and 3.65 along c, with a root mean square of 3.79. On their own k-mesh, these sums have 0.70 states per eV and atom at the Fermi level.", "The resistivity times λ is 14.2 × 10⁻¹⁶ Ω m² along b, 16.0 along c and 16.2 along a, with a harmonic mean of 15.4.", "The remaining notes are on the crystal's structure and ground state.", "Another structure of this formula, one from Alexandria in space group C2/c, lies 5 meV per atom below the crystal."]}, "run_times": {"this_property": ["r²SCAN single point with band energies, 2 runs (5 atoms, 576 k-points): 14 s (bands at 110 k-points) and 17 s (bands at 283 k-points) on 4 vCPUs (AMD EPYC).", "r²SCAN single point with band energies (5 atoms, 576 k-points, bands at 320 k-points): 9 s on 16 vCPUs (AMD EPYC).", "BoltzTraP2, band interpolation and Boltzmann transport, 2 runs (5 atoms, 4 bands): 4 s (110 irreducible k-points) and 4 s (283 irreducible k-points) on 4 vCPUs (AMD EPYC).", "Together these used 5.0 vCPU-minutes."]}}